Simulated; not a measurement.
{"subject": "Segregation of Al to the coincidence interface of Ir(111) with bcc Ta(110)", "series": ["Guests at the coincidence interface of Ir(111) with bcc Ta(110), in which the guest changes", "Al at the interfaces of Ir (fcc), in which the other material or the faces that meet changes"], "method": "Plane-wave PAW r²SCAN, at a cutoff of 570 eV, with no spin–orbit coupling, zero-point energy or entropy. The periodic cell has 112 sites and one guest for every 0.77 nm² of the interface, 8.2 Å from its images. Its size is fixed, and its second interface, whose atoms are held, is 13.4 Å away across the Ir. The learned potential PET-MAD proposed forms at the interface from 27 starts. r²SCAN relaxed 7 of those forms, mostly the likeliest to be lowest. The perfect crystal, in a cell of 108 sites, was searched likewise. The starts had the guest both on sites and in holes, and an atom that it replaces goes to the perfect crystal. A guest beside a vacancy wasn't tried, and a large one may lie lower there. Nor was it tried on the sites of the Ta or inside that, where it may lie lower. Relaxations ran to 0.015 eV/Å, looser than the program's default, on 5 k-points with a Gaussian smearing of 0.25 eV. Each energy is a single point on 33 k-points, at a smearing of 0.15 eV, with a search for lower electronic states, extrapolated to no smearing. In those the program solves a few k-points and interpolates to the rest, which isn't its default, and the search's trials take a coarser mesh. The other cells' meshes are about as dense. The other methods are such single points on r²SCAN's lowest structures, scaled to their own volume of Ir: PBEsol (330 eV, lengths × 0.9959) and RPBE (330 eV, lengths × 1.011). Neighbours are an element's atoms up to 1.25 times as far as its nearest. A segregation energy is a form's energy less that of the guest's lowest form in the perfect crystal, so a negative one means that the interface binds it. Whether the guest would dissolve or precipitate isn't tested.", "known_errors": "In our tests on 6 cases at interfaces, twice the area moved the lowest segregation energy by 0.04 eV on average (8% of the mean size, and at most 0.11 eV), and the change in the work of separation by 0.07 eV on average (8% of the mean size, and at most 0.18 eV). Harder searches on other potentials found a form over 0.05 eV lower, in the bulk or at the interface, in none of 20 random cases, and on the faces in 4 of 20. None of those tests had a compound wire or SiO2. ", "lab_check": "Too few measurements could be compared to pass or fail our segregation energies at interfaces. Against the only one, a loosely measured enthalpy at Al's interface with Al₂O₃, r²SCAN bound the guest too weakly, by 57% of the measured size.", "clean_interface": {"method": "r²SCAN", "surface_cells_of_wire_and_partner": [6, 5], "angle_between_their_shortest_lattice_vectors_deg": 19.5, "wire_strain_percent": 0, "partner_principal_strains_percent": [0.8, -1.3], "wire_thickness_A": 13.4, "partner_thickness_A": 9.3, "wire_atoms_in_a_full_layer": 12, "wire_atoms_added_at_the_interface": 0, "wires_outer_layers": [{"atoms": 12, "spacing_from_the_partners_first_layer_A": 2.3}], "pairs_across_the_interface": {"Ir-Ta": {"shortest_A": 2.51, "within_3.73_A": {"pairs_per_nm2": 52.1, "mean_A": 3.0}}}, "work_of_separation_J_m2": 5.7, "work_of_parting_one_layer_within_the_wire_J_m2": 3.67, "found_by": "learned potentials' searches over translations and the number of the wire's atoms, with the lowest forms relaxed in r²SCAN. The orientation and termination were chosen, and the interface was kept sharp."}, "in_the_perfect_crystal": [{"form": "in place of Ir", "r²SCAN": {"site_without_the_guest": {"neighbours": "12 Ir at a mean 2.72 Å", "Voronoi_volume_A3": 14.2}, "guest_to_neighbours_A": {"Ir": [2.71, 2.71, 2.71, 2.71, 2.71, 2.71, 2.71, 2.71, 2.71, 2.71, 2.71, 2.71]}, "guest_Voronoi_volume_A3": 14.1, "largest_move_of_the_host_A": 0.01, "guest_Bader_charge_e": 2.32}}], "at_the_interface": [{"form": "in place of Ir, 3.4 Å from the plane (the tightest site)", "such_places_per_nm2": 2.6, "r²SCAN": {"site_without_the_guest": {"neighbours": "12 Ir at a mean 2.72 Å", "Voronoi_volume_A3": 14.2}, "guest_to_neighbours_A": {"Ir": [2.64, 2.65, 2.67, 2.67, 2.71, 2.71, 2.71, 2.75, 2.76, 2.77, 2.77, 2.86]}, "guest_Voronoi_volume_A3": 14.2, "largest_move_of_the_host_A": 0.1, "guest_Bader_charge_e": 2.29, "segregation_energy_eV": -0.04}}, {"form": "in place of Ir, 3.4 Å from the plane", "such_places_per_nm2": 2.6, "r²SCAN": {"site_without_the_guest": {"neighbours": "12 Ir at a mean 2.73 Å", "Voronoi_volume_A3": 14.4}, "guest_to_neighbours_A": {"Ir": [2.67, 2.67, 2.7, 2.71, 2.71, 2.72, 2.73, 2.77, 2.77, 2.77, 2.77, 2.78]}, "guest_Voronoi_volume_A3": 14.4, "largest_move_of_the_host_A": 0.05, "guest_Bader_charge_e": 2.28, "segregation_energy_eV": -0.02}}, {"form": "in place of Ir, 3.4 Å from the plane", "such_places_per_nm2": 2.6, "r²SCAN": {"site_without_the_guest": {"neighbours": "12 Ir at a mean 2.73 Å", "Voronoi_volume_A3": 14.3}, "guest_to_neighbours_A": {"Ir": [2.68, 2.68, 2.7, 2.71, 2.71, 2.72, 2.73, 2.74, 2.74, 2.75, 2.76, 2.79]}, "guest_Voronoi_volume_A3": 14.3, "largest_move_of_the_host_A": 0.05, "guest_Bader_charge_e": 2.29, "segregation_energy_eV": 0.03}}, {"form": "in place of Ir, 3.4 Å from the plane", "such_places_per_nm2": 2.6, "r²SCAN": {"site_without_the_guest": {"neighbours": "12 Ir at a mean 2.72 Å", "Voronoi_volume_A3": 14.2}, "guest_to_neighbours_A": {"Ir": [2.68, 2.68, 2.69, 2.7, 2.7, 2.7, 2.71, 2.72, 2.73, 2.74, 2.74, 2.79]}, "guest_Voronoi_volume_A3": 14.1, "largest_move_of_the_host_A": 0.06, "guest_Bader_charge_e": 2.3, "segregation_energy_eV": 0.08}}, {"form": "in place of Ir, 3.4 Å from the plane", "such_places_per_nm2": 2.6, "r²SCAN": {"site_without_the_guest": {"neighbours": "12 Ir at a mean 2.72 Å", "Voronoi_volume_A3": 14.3}, "guest_to_neighbours_A": {"Ir": [2.65, 2.66, 2.69, 2.69, 2.7, 2.7, 2.71, 2.71, 2.74, 2.77, 2.78, 2.85]}, "guest_Voronoi_volume_A3": 14.2, "largest_move_of_the_host_A": 0.06, "guest_Bader_charge_e": 2.3, "segregation_energy_eV": 0.13}}, {"form": "in place of Ir, 3.4 Å from the plane", "such_places_per_nm2": 2.6, "r²SCAN": {"site_without_the_guest": {"neighbours": "12 Ir at a mean 2.73 Å", "Voronoi_volume_A3": 14.4}, "guest_to_neighbours_A": {"Ir": [2.66, 2.66, 2.71, 2.71, 2.72, 2.73, 2.74, 2.76, 2.76, 2.77, 2.77, 2.82]}, "guest_Voronoi_volume_A3": 14.4, "largest_move_of_the_host_A": 0.06, "guest_Bader_charge_e": 2.28, "segregation_energy_eV": 0.13}}, {"form": "in place of Ir, 1.1 Å from the plane (the roomiest site)", "such_places_per_nm2": 2.6, "r²SCAN": {"site_without_the_guest": {"neighbours": "1 Ta at a mean 2.51 Å and 9 Ir at a mean 2.75 Å", "Voronoi_volume_A3": 15.2}, "guest_off_that_site_A": 0.31, "guest_to_neighbours_A": {"Ir": [2.5, 2.6, 2.6, 2.63, 2.66, 2.69, 2.71, 2.76, 2.89], "Ta": [2.7]}, "guest_Voronoi_volume_A3": 14.7, "largest_move_of_the_host_A": 0.22, "guest_Bader_charge_e": 2.1, "segregation_energy_eV": 0.8}}], "lowest_form": {"segregation_energy_eV": {"r²SCAN": -0.04, "PBEsol": -0.06, "RPBE": -0.05}, "agreement": "In PBEsol the interface binds the guest. In r²SCAN and RPBE the value is within 0.05 eV of zero. They span 0.02 eV, or 33% of the largest."}, "cohesion": {"method": "The cell is parted between its two materials by 13 Å of vacuum, with a dipole correction, and relaxed. The change in the work of separation is the guest's energy on the faces less that in its lowest form at the interface (Rice and Wang's measure), so a positive one strengthens it and a negative one embrittles it. This is ideal brittle parting, with no plasticity, and it matters only as far as the guest gathers there. r²SCAN relaxed 3 of the potential's forms on the faces. The two materials stay joined at the cell's second interface.", "lab_check": "This sort missed its lab check, of the sign of a guest's effect on adhesion. With the guest in the lowest form that counted on either face, r²SCAN (in some cases r²SCAN+rVV10) had the right sign in 12 of 13 cases where it lowers a measured adhesion, and in 6 of 11 where it raises one (3 of 11 before we found values on oxides' faces unsound, and stopped counting them). With the guest kept on the wire's face those were 9 of 13 and 9 of 11. Most of the measurements are loose, and a bare face can be far more reactive than a real one.", "doubts": ["Some of these results are doubtful; see the notes after them."], "with_the_guest_on_the_face_of_the_wire": {"form": "in place of Ir, in the outermost plane of the face of Ir", "r²SCAN": {"site_without_the_guest": {"neighbours": "9 Ir at a mean 2.71 Å"}, "guest_to_neighbours_A": {"Ir": [2.72, 2.73, 2.74, 2.74, 2.75, 2.75, 2.75, 2.76, 2.76]}, "largest_move_of_the_host_A": 0.05, "guest_Bader_charge_e": 1.99, "change_in_work_function_eV": -0.1, "segregation_energy_eV": -0.4}, "change_in_work_of_separation_eV_per_guest": {"r²SCAN": -0.37, "PBEsol": -0.42, "RPBE": -0.27}}, "with_the_guest_on_the_face_of_the_other_material": {"form": "added, 1.9 Å beyond the outermost plane of the face of Ta", "r²SCAN": {"guest_to_neighbours_A": {"Ta": [2.62, 2.62, 2.93, 2.94]}, "largest_move_of_the_host_A": 0.15, "guest_Bader_charge_e": 0.12, "change_in_work_function_eV": -0.33}}, "notes_on_the_results": {"doubts": ["The clean Ir parts more easily within itself, so this isn't where the joint would break, and its own atoms may also gain by staying on the other face."]}}, "structure": {"about": "The lowest form at the interface, relaxed in r²SCAN, in Å, from the guest outwards. The interface is normal to z.", "cell": [[-4.078, 7.063, 0.0], [-6.797, -7.063, 0.0], [-0.947, -0.616, 22.764]], "atoms": "Al 0.00 0.00 0.00; Ir 1.32 -2.29 0.03; Ir 0.03 1.49 2.19; Ir -1.41 -2.26 0.00; Ir -0.03 -1.50 -2.20; Ir 1.33 0.85 -2.20; Ir -1.34 2.36 -0.02; Ir 2.71 0.08 0.01; Ir -1.38 0.85 -2.22; Ir -2.76 0.06 0.00; Ir -1.39 -0.71 2.28; Ir 1.34 2.42 0.00; Ir 1.44 -0.78 2.34; Ir 2.67 -1.50 -2.20; Ir -0.11 -3.06 2.28; Ir -2.75 -1.50 -2.21; Ir -0.03 3.20 -2.20; Ir -2.71 1.69 2.21; Ir 2.71 1.69 2.23; Ta 0.18 -0.52 4.56; Ir -0.02 -4.63 0.00; Ir 1.34 -3.86 -2.20; Ir -1.38 -3.85 -2.21; Ir 1.32 -0.71 -4.42; Ir 4.05 0.84 -2.21; Ir -1.39 -0.72 -4.43; Ir -4.03 -0.78 2.32; Ir 4.06 -0.71 2.29; Ir -0.02 1.65 -4.42; Ir 2.70 3.20 -2.21; Ir -4.10 0.86 -2.21; Ir -1.40 3.92 2.27; Ir 1.25 3.99 2.28; Ir -2.77 -3.14 2.27; Ir -0.06 4.78 0.01; Ta -0.33 2.37 4.53; Ta 2.68 0.78 4.58; Ta -2.75 0.78 4.57; Ir -0.03 -3.08 -4.44; Ir -2.72 -4.68 -0.01; Ta -2.20 -1.95 4.55; Ir 2.71 1.64 -4.44; Ir -2.74 1.64 -4.44; Ir 2.69 4.76 0.03; Ta 0.88 -3.45 4.57; Ta 3.22 -1.94 4.55; Ir 4.04 -0.72 -4.42; Ir -2.75 -3.07 -4.42; Ir -4.11 -0.71 -4.42; Ir -1.33 -5.51 2.19; Ir 1.33 3.98 -4.42; Ir 1.33 5.54 -2.21; Ir -1.39 3.99 -4.42; Ta 2.24 3.63 4.58; Ir -0.05 0.10 -6.61; Ta -1.69 -4.71 4.55; Ta -5.25 -0.52 4.56; Ta -1.26 0.14 6.91; Ir 1.31 -2.26 -6.62; Ir -1.39 -5.42 -4.42; Ta 1.18 1.56 6.88; Ir 2.69 0.05 -6.64; Ir -1.38 -2.30 -6.64; Ir -1.37 -7.04 -0.02; Ir -2.75 0.05 -6.64; Ir 1.36 2.40 -6.64; Ir -1.37 2.44 -6.67; Ta 1.72 -1.26 6.92; Ta -0.70 -2.68 6.91; Ta -1.79 2.97 6.91; Ta -3.71 -1.26 6.92; Ta 4.18 0.14 6.92; Ir 0.00 -4.65 -6.62; Ir 4.05 2.43 -6.66; Ir -0.02 4.76 -6.64; Ta 0.66 4.38 6.91; Ir 5.39 0.10 -6.62; Ir 2.66 4.80 -6.62; Ta -3.15 -4.10 6.91; Ta -0.17 -5.50 6.88; Ir -0.07 -1.42 -8.82; Ir 1.35 0.82 -8.92; Ir -1.45 0.89 -8.91; Ta 0.24 -0.57 9.22; Ir 2.68 -1.57 -8.87; Ir -2.76 -1.57 -8.87; Ta -0.32 2.25 9.20; Ir 0.06 3.19 -8.96; Ta 2.70 0.83 9.22; Ta -2.74 0.83 9.22; Ta -2.20 -1.99 9.24; Ir 1.38 -3.80 -8.91; Ir 3.99 0.89 -8.91; Ta 0.77 -3.39 9.21; Ir -4.09 0.82 -8.92; Ir -1.29 -3.87 -8.96; Ir 2.74 3.26 -8.91; Ta 3.24 -1.99 9.24; Ta 2.13 3.67 9.21; Ta -1.68 -4.81 9.20; Ir 1.29 5.64 -8.82; Ta -5.20 -0.57 9.22; Ta -0.26 0.70 -11.18; Ta 0.27 -2.18 -11.19; Ta 2.68 -0.59 -11.20; Ta -2.75 -0.59 -11.20; Ta 2.11 2.13 -11.19; Ta -0.95 3.61 -11.23; Ta -2.31 -3.45 -11.23; Ta 0.75 -4.93 -11.19; Ta 1.63 4.89 -11.19; Ta 5.18 0.70 -11.18"}, "run_times": ["relaxations with the learned potential PET-MAD, which propose the guest's sites, 3 runs (108 to 112 atoms): 75 to 126 s each on 16 vCPUs (AMD EPYC, Intel Xeon).", "r²SCAN relaxation, 12 runs (108 to 112 atoms): 135 to 1,814 s each on 8 vCPUs (AMD EPYC, Intel Xeon).", "r²SCAN single point, with a search for lower electronic states, in the DFT code, 3 runs (108 to 112 atoms): 302 to 1,222 s each on 16 vCPUs (AMD EPYC, Intel Xeon).", "PBEsol stresses of the perfect crystal, for its lattice, in the DFT code (1 atoms): 5 s on 16 vCPUs (AMD EPYC).", "PBEsol single point, with a search for lower electronic states, in the DFT code, 4 runs (108 to 112 atoms): 139 to 2,327 s each on 8 vCPUs (AMD EPYC, Intel Xeon).", "RPBE stresses of the perfect crystal, for its lattice, in the DFT code (1 atoms): 5 s on 16 vCPUs (AMD EPYC).", "RPBE single point, with a search for lower electronic states, in the DFT code, 4 runs (108 to 112 atoms): 145 to 2,425 s each on 8 vCPUs (AMD EPYC, Intel Xeon).", "r²SCAN single point, with a search for lower electronic states, in the DFT code, 10 runs (112 to 113 atoms): 49 to 104 s each on one H100.", "r²SCAN relaxation (112 atoms): 18 s on one H200.", "r²SCAN relaxation, 4 runs (112 to 113 atoms): 18 to 28 s each on one H100.", "r²SCAN single point, with a search for lower electronic states, in the DFT code (112 atoms): 77 s on one H200.", "PBEsol single point, with a search for lower electronic states, in the DFT code, 4 runs (112 to 113 atoms): 556 to 1,087 s each on 16 vCPUs (AMD EPYC, Intel Xeon).", "RPBE single point, with a search for lower electronic states, in the DFT code, 4 runs (112 to 113 atoms): 579 to 790 s each on 16 vCPUs (AMD EPYC, Intel Xeon, Intel Xeon 6975P-C)."]}